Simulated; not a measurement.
{"formula": "GdTaO4", "space_group": "C2/c", "property": "barrier to an ion's migration", "of": {"ion": "Gd", "charge": 3, "mechanism": "vacancy", "path": "the easiest"}, "method": {"name": "HSE06 in a supercell, on paths from nudged elastic bands in the learned potential PET-OMat", "program": "The DFT code, with UPET 0.3.1 and ASE 3.30 for the paths", "known_error": "In our tests on 21 barriers of charged defects in insulators, nearly all of them vacancies, HSE06 missed the measured one by 0.16 eV on average and was too low in 17, where r²SCAN missed by 0.13 eV; none of those had a charge of over 2, for which supercells err more; the highest of those barriers is about 2.7 eV; none of those tests was on a magnet."}, "notes": ["The barrier is the least energy, above the lowest form of one isolated vacancy, at which the hops that were found join into an endless path. The energy to make the vacancy, its binding to other defects, and zero-point motion are left out.", "The potential's own figures and the size corrections come from structures that the learned potential PET-OMat relaxed and DFT didn't. The potential was trained on PBE, and has no notion of charge.", "Each energy has its own size correction, for the strain between the defect and its periodic copies, which the potential finds in a cell of 288 atoms. By a sum over point charges, the charge's interaction with its copies makes the barrier too high by about 2.2 eV divided by the static permittivity, which wasn't calculated.", "HSE06 samples the supercell's whole zone with one special k-point.", "The search follows a limited number of forms and hops, and can miss a lower path.", "Fixed settings of the search for hops, unless a run says otherwise: BFGS relaxes the defect's forms to 0.015 eV/Å or for 150 steps, whichever comes first. Each hop is first relaxed halfway along, in up to 5 of the roomiest ways past the atoms in between. Only hops that may bear on a barrier, and a few more, get a band, by one of those ways. Another way gets one only if its middle lies below that band's top, so a lower way can be missed. A band starts with 5 to 9 images between its ends, and has springs of 1 eV/Å² and the improved tangent. FIRE moves it to 0.3 eV/Å or for 25 steps, and then, with its top image climbing and looser limits for the others, to 0.04 eV/Å or for 80 steps. A band that passes a resting place is split there. A top image that hasn't settled is then moved on its own, by BFGS. A hop is given up if its ends relax to other places, if over 0.12 eV/Å is left on its top image, or if an atom jumps over 2.2 Å between images. In a larger cell BFGS relaxes each form and saddle to 0.01 eV/Å or for 110 steps, with a saddle kept from moving along its band. Any band still running 120 minutes into the search is stopped, and so is any relaxation at 180 minutes.", "Fixed settings of DFT's correction of a hop: it takes up to 10 quasi-Newton steps, which start from the potential's force constants and move no atom over 0.2 Å. They end once the next is predicted to change the energy by under 0.02 eV, or 0.06 after the last that is allowed, and that change is added. A saddle whose first forces reach 0.15 eV/Å (rms) is also tested by a step off it, if any step is left. HSE06 takes its own such steps after the semilocal functional's, from that one's geometry and force constants wherever it has settled the cell.", "The values leave out spin–orbit coupling.", "The remaining notes are on the crystal's structure and ground state.", "In a wide-gap oxide of Ti, V, Nb, Ta, Mo or W, the gap in r²SCAN is typically 0 to 15% below the measured edge of absorption, by our tests.", "r²SCAN can choose the wrong magnetic order, or give one to a crystal that really has none."], "caution": "Some of these results are doubtful; see the notes after them.", "values": {"barrier_eV": 3.11, "path_crosses_the_crystal": "along [101]", "hops_calculated_in_DFT": [{"between": "two Gd sites", "length_Å": 3.77, "direction": "along ⟨212⟩", "saddle_above_the_lowest_form_eV": 3.11}, {"between": "two Gd sites", "length_Å": 5.09, "direction": "along c", "saddle_above_the_lowest_form_eV": 3.46}], "neighbours_of_the_moving_ion": {"at_the_limiting_saddle": "4 O at 2.03 to 2.29 Å", "nearest_other_atom_there": "O at 2.98 Å", "nearest_O_there_had_they_not_moved": "1.39 to 2.39 Å", "nearest_O_when_it_is_on_its_lattice_site": "8 at 2.33 to 2.49 Å"}, "size_correction_in_the_barrier_eV": 0.01, "by_the_learned_potential_alone": {"barrier_eV": 2.97, "energies_along_the_limiting_hop_without_size_correction_eV": [0.0, 0.39, 1.34, 2.51, 2.95, 2.47, 1.3, 0.38, 0.0], "limiting_hop_bows_by_Å": 0.6}}, "structure": {"cell": {"a": 7.053, "b": 11.089, "c": 5.087, "beta": 130.35}, "sites": [["Gd", "4e", 0, 0.1317, 0.25], ["Ta", "4e", 0, 0.6006, 0.25], ["O", "8f", 0.1547, 0.2916, 0.6608], ["O", "8f", 0.2394, 0.4685, 0.2074]], "relaxed_in": "r²SCAN", "starting_structure": "a calculated one from the Materials Project"}, "ground_state": {"method": "r²SCAN", "program": "dft", "energy_above_hull_meV_per_atom": 0, "magnetic_order": "antiferromagnetic"}, "notes_on_the_results": {"notes": ["The supercell has 72 atoms and repeats every 10.2 Å, with the crystal's lattice held. The vacancy is made by removing Gd³⁺, against a uniform background charge, so no polaron goes with it. A real vacancy may take a lower charge than that. The lattice is r²SCAN's, and HSE06's own could give another barrier. The potential has no notion of charge, so its own energies may be those of another charge.", "For comparison, r²SCAN by the DFT code puts the limiting saddle 3.23 eV above the same form of the vacancy, with the same correction for the cell's size, where HSE06 has 3.11.", "The supercell's net moment is 7.0 μB with the vacancy at rest, and 7.0 at the saddle, where the moving Gd has 6.7. Each was started from one pattern of spins, and other states of the spins or orbitals, which weren't searched, could shift the barrier. Hops that differ only in the spins of their two sites count as one, so another of them may be lower.", "On the vacancy as r²SCAN had relaxed it, HSE06 found forces of 0.15 eV/Å (rms), and took 1 step, which moved atoms by up to 0.02 Å. On the saddle as r²SCAN had relaxed it, HSE06 found forces of 0.18 eV/Å (rms), and took 1 step, which moved atoms by up to 0.17 Å.", "Of 4 candidate hops, the potential has a finished band for 3. With no correction for the cell's size, it has the limiting hop's top at 2.95 eV. The lowest hop that this calculation left to the potential is one of 3.87 Å along ⟨012⟩, with its top at 3.10 eV.", "HSE06's barrier was sought only for the easiest path. In the semilocal functional, the easiest path takes 3.23 eV, and joining hops into one network in all three directions takes 3.45 eV without a size correction, by a calculation that rests partly on structures which only the potential relaxed.", "For such a defect a potential can be much farther from DFT than for a simple ion in a salt. To the potential this lattice is squeezed, with a mean pressure of 3.7 GPa, which can shift its own values. PET-OMat takes no spins as input, and learned mostly from parallel ones.", "In the supercell the potential has 2.95 eV for the saddle that limits its own easiest path, and on the same structures, with no atom moved, a second potential, MACE-MPA-0, has 2.95 eV."]}, "run_times": {"this_property": ["PBEsol+U single point (12 atoms, 16 k-points, spin-polarised): 8 s on 4 vCPUs (AMD EPYC).", "HSE06 single point, 10 runs (spin-polarised): from 66 s (12 atoms, 3×3×3 k-mesh) to 8.6 min (71 atoms, 1 k-point, charged cell) on 16 vCPUs (AMD EPYC), summing to 66 min.", "r²SCAN single point, 9 runs (spin-polarised): from 14 s (12 atoms, 3×3×3 k-mesh) to 70 s (71 atoms, 1 k-point, charged cell) on 4 vCPUs (AMD EPYC), summing to 7.8 min.", "The learned potential PET-OMat, relaxations and nudged elastic bands for a vacancy's hops, then single points of the smaller cell in MACE-MPA-0 (71 atoms, at least 3 paths, minima and saddles relaxed again with 287 atoms): 3.8 min on 16 vCPUs (AMD EPYC).", "The learned potential PET-OMat, finite-difference Hessian to precondition DFT's steps, 3 runs (71 atoms): 43 to 53 s each on 4 vCPUs, summing to 2.4 min.", "Together these used 19 vCPU-hours."]}}